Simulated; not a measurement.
{"formula": "Ca2In5Sn", "space_group": "Pbam", "property": "electric field gradients and quadrupole couplings", "method": {"name": "r²SCAN", "program": "dft", "known_error": "In our tests on 74 crystals, 83 quadrupole couplings of various elements lay typically 10% from the measured ones, and within 25% four times in five, though small ones can be far off."}, "notes": ["The gradients are for atoms at rest. Vzz is the tensor's principal value of largest size. A coupling is the size of eQVzz/h, for the isotope's tabulated quadrupole moment Q (Stone, IAEA, INDC(NDS)-0833, 2021). A site's number counts its element's sites in the structure's order.", "Spin–orbit coupling is left out, which can move the gradients at and beside In and Sn. In our tests it moved some heavy elements' by next to nothing, and Bi's in Bi₂Se₃ by over half.", "The remaining notes are on the crystal's structure and ground state.", "r²SCAN puts grey tin, the reference for Sn, about 0.1 eV per atom too far below white tin, the metal (against the real difference in Mehl et al., arXiv:2010.07168). So a metal's formation energy can be about 0.1 eV too high for each Sn atom, as our fit to measured intermetallics also finds, with a wide scatter. That changes its energy above the hull only where elemental Sn is a competing phase."], "caution": "Some of these results are doubtful; see the notes after them.", "values": {"sites": {"Ca": {"Vzz_1e21_V_per_m2": 0.27, "asymmetry": 0.1, "isotope": "43Ca", "quadrupole_coupling_size_MHz": 0.271, "highest_NQR_line_MHz": 0.058}, "In1": {"Vzz_1e21_V_per_m2": 6.39, "asymmetry": 0.13, "Vzz_axis": "at 46° to its shortest bond (to In)", "isotope": "115In", "quadrupole_coupling_size_MHz": 119, "highest_NQR_line_MHz": 19.9}, "In2": {"Vzz_1e21_V_per_m2": 6.32, "asymmetry": 0.39, "Vzz_axis": "along c", "isotope": "115In", "quadrupole_coupling_size_MHz": 118, "highest_NQR_line_MHz": 19.4}, "In3": {"Vzz_1e21_V_per_m2": 6.67, "asymmetry": 0.09, "Vzz_axis": "at 46° to its shortest bond (to In)", "isotope": "115In", "quadrupole_coupling_size_MHz": 125, "highest_NQR_line_MHz": 20.7}, "Sn": {"Vzz_1e21_V_per_m2": 16.9, "asymmetry": 0.12}}}, "structure": {"cell": {"a": 6.642, "b": 13.363, "c": 4.668}, "sites": [["Ca", "4g", 0.2395, 0.3783, 0], ["In", "2b", 0, 0, 0.5], ["In", "4g", 0.2383, 0.1287, 0], ["In", "4h", 0.0106, 0.7506, 0.5], ["Sn", "2d", 0, 0.5, 0.5]], "relaxed_in": "r²SCAN", "starting_structure": "a calculated one from the Alexandria database"}, "ground_state": {"method": "r²SCAN", "program": "dft", "energy_above_hull_meV_per_atom": 35, "magnetic_order": "none"}, "notes_on_the_results": {"notes": ["At In1, a coarser mesh of k-points changes the gradient by 9%.", "By Löwdin's projections, In1's p orbital along the axis of Vzz holds 0.57 electrons, and the two across it 0.70 each on average; In2's p orbital along the axis of Vzz holds 0.57 electrons, and the two across it 0.70 each on average; In3's p orbital along the axis of Vzz holds 0.57 electrons, and the two across it 0.71 each on average. These counts move charge from anions to cations, so they compare only between sites with like neighbours, and to about 0.03 electron. In our tests an imbalance of under 0.2 electron followed the gradient poorly.", "At Ca and Sn, a coarser mesh of k-points may change the gradient by up to a quarter, or by 0.04 × 10²¹ V/m² where it is small."]}, "run_times": {"this_property": ["r²SCAN single point with electric field gradients, 2 runs (16 atoms): 16 s (216 k-points) and 21 s (448 k-points) on 16 vCPUs (AMD EPYC).", "r²SCAN single point (16 atoms, 216 k-points): 23 s on 16 vCPUs (AMD EPYC).", "Together these used 16 vCPU-minutes."]}}